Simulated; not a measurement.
{"material": "amorphous SiO₂/largely crystalline HfO₂ with an oxide layer of Mo", "family": "dipole layers between amorphous silica and largely crystalline hafnia", "design": {"dopant": "Mo", "codopant": null, "share": 50}, "added_cations_1e14_per_cm2": {"Mo": 7.26}, "method": "Learned potentials made this structure. NEP89 quenched the two films, and PET-MAD relaxed them, and then, with every mass set to 25 u, melted the middle of the stack at 5000 K, held it at 3200 K for 4.5 ps, cooled it to 1400 K in 9 ps and then to 100 K, and relaxed it. r²SCAN at 500 eV (PAW, Γ point, dipole correction) then relaxed it for up to 12 steps, towards 0.12 eV/Å. Atoms tagged 0 stayed where the potentials put them, and those tagged 2 moved as one body. The undoped stacks' and crystalline oxides' values were calculated beforehand in the DFT code, with the same PAW files. A threshold shift is the vacuum step of a blank, which is the same stack with a layer of HfO₂, less this stack's.", "check_against_measurements": "This method missed its check: for six elements, differences between mean shifts were 0.32 V off, where 0.25 was allowed and predicting no change gives 0.44. That supports a large change's direction, and not its size. The other quantities are unchecked. No measured shift was compared for Mo.", "limits": "There is no silicon channel, gate metal or fixed charge, and the layer was put at the interface by hand. The potentials have no explicit long-range electrostatics. PET-MAD's energies favour large dipoles more than r²SCAN's do, so it probably exaggerates differences between layers. The slab's free faces can set its gap. The melt's height is fixed by an assumed volume for each oxide, which the added thickness mostly repeats.", "note": "This is one small glass. Its step scatters from glass to glass by 0.6 to 1.2 V, depending on the layer, so only the mean of many is a prediction. A state's shares are as the DFT code divides it among the atoms, and another division would give other shares.", "zero_of_the_shifts": "The blank only adds HfO₂ to HfO₂, which should shift nothing, yet its vacuum step lies 0.26 ± 0.05 V from that of the stack with no layer, for an unknown cause. So the zero of these shifts is unsure by about that much, and those from the blank were mostly more negative than the measured ones. This layer's mean shift is negative from the blank and positive from the stack with no layer, so the calculation doesn't show which way it moves a threshold.", "threshold_shift_of_all_cells_V": {"mean": -0.252, "standard_error": 0.083, "cells": 124, "mean_from_the_stack_with_no_layer": 0.008}, "r2SCAN": {"vacuum_step_hafnia_less_silica_eV": -0.439, "slab_gap_eV": 1.571, "highest_filled_state_shares": {"Si": 0.0, "O": 0.95, "Hf": 0.05, "Mo": 0.0}, "lowest_empty_state_shares": {"Si": 0.01, "O": 0.37, "Hf": 0.02, "Mo": 0.6}, "threshold_shift_V": -1.087, "largest_force_left_eV_per_angstrom": 1.299, "dopants": {"Mo": {"effective_coordination_number": 4.26, "oxygen_bond_angstrom": 1.803, "share_of_its_oxygens_on_Si": 0.24, "share_of_its_oxygens_on_Hf": 0.44}}, "Si_O_Si_bridges": 44, "oxygens_on_one_Si": 8, "O_O_bonds": 0}, "structure_from_the_learned_potentials": {"cell_angstrom": [10.5, 10.5, 31.0], "elements": "Si Si O O Si O Si O Si Si O O O O O O Si O O Si O O Si O O O O O Si O O O O Si O O Si Si O O Si O Si Si O O Si Si O O O O O O Si O O O O O O O Si O O Si O Si Si O O Si O O O Hf Hf O Hf Hf O Hf Hf O O O O O O Hf O O O O O O O O O Hf Hf O O O Hf Hf O O O Hf O O O O Hf O Hf O O Hf Hf O Hf Hf Hf Hf O O O O O Hf O Hf O O O O O Hf O O O Hf Mo Mo O O Mo O O O O O O O O O O O O O Mo Mo Mo O O O O Mo O O Mo O O O", "tags": "10101111000111100010000110110000000110011110001110101001110001100001000111221222111212212211122122212112111212222121112212112121112222112121112211111111111111111111111111111111", "positions_angstrom": [[0.007, 5.342, 13.668], [3.743, 7.962, 6.281], [9.514, 9.425, 13.06], [6.683, 7.696, 8.176], [9.266, 7.984, 12.331], [1.292, 7.83, 9.622], [6.277, 0.926, 12.299], [2.726, 5.636, 9.336], [7.82, 4.75, 7.334], [2.595, 2.684, 7.61], [5.491, 1.182, 6.447], [3.0, 4.08, 20.074], [5.958, 5.508, 12.985], [5.669, 0.116, 13.597], [5.992, 0.01, 10.944], [7.615, 5.301, 8.852], [2.109, 6.927, 8.59], [10.08, 1.79, 8.447], [6.185, 6.681, 10.613], [6.416, 6.373, 9.06], [4.412, 10.348, 8.409], [3.906, 3.559, 7.93], [4.159, 0.345, 6.873], [7.887, 1.057, 12.584], [5.098, 7.906, 12.66], [9.396, 4.462, 7.171], [5.375, 2.3, 12.221], [3.93, 1.364, 10.391], [6.806, 7.455, 6.564], [1.114, 6.364, 7.458], [6.284, 1.548, 8.944], [2.072, 2.208, 9.047], [2.573, 7.153, 5.429], [4.028, 4.717, 9.051], [5.128, 5.672, 8.398], [0.32, 2.164, 10.853], [10.448, 8.726, 9.516], [6.64, 1.864, 7.378], [7.368, 5.939, 6.309], [0.278, 4.058, 12.691], [0.866, 2.593, 12.301], [10.197, 6.747, 12.859], [9.242, 0.506, 13.351], [9.496, 8.738, 6.636], [3.752, 9.564, 5.981], [1.523, 3.654, 6.937], [3.971, 2.635, 11.388], [0.707, 1.405, 9.507], [4.263, 3.988, 10.511], [0.493, 5.216, 5.241], [7.721, 7.529, 12.571], [6.892, 3.44, 7.101], [9.093, 6.948, 16.737], [9.544, 8.254, 8.197], [1.056, 6.641, 5.866], [9.513, 8.313, 10.766], [0.542, 10.267, 9.609], [2.538, 2.659, 12.231], [3.296, 7.754, 7.845], [2.926, 1.389, 6.72], [8.011, 1.134, 6.981], [0.078, 1.429, 13.182], [5.489, 5.161, 14.5], [10.473, 7.84, 5.684], [5.292, 7.533, 5.948], [9.605, 1.288, 6.953], [10.063, 10.273, 6.571], [5.153, 0.624, 9.651], [0.107, 3.94, 6.233], [7.954, 8.522, 6.094], [10.096, 2.412, 5.844], [6.286, 6.891, 12.199], [3.052, 0.52, 19.78], [0.508, 9.35, 22.172], [1.923, 4.042, 23.942], [8.643, 0.541, 25.324], [2.645, 0.168, 17.803], [4.642, 7.547, 23.748], [3.396, 0.544, 25.333], [6.057, 2.293, 24.223], [6.672, 1.955, 16.553], [1.786, 9.345, 20.54], [1.804, 2.324, 20.431], [9.894, 4.046, 23.738], [3.343, 2.225, 21.772], [9.893, 0.544, 23.742], [4.692, 2.297, 25.7], [5.725, 9.293, 22.06], [4.642, 0.547, 23.746], [0.81, 5.794, 24.224], [0.987, 6.152, 18.468], [4.151, 6.065, 14.85], [0.535, 2.377, 22.097], [9.891, 7.545, 23.739], [1.922, 7.545, 23.944], [5.666, 7.148, 19.796], [9.94, 2.296, 25.698], [7.5, 9.294, 25.748], [7.5, 5.789, 25.753], [10.324, 7.671, 18.447], [6.057, 9.294, 24.226], [5.854, 5.854, 21.985], [6.12, 7.689, 17.194], [2.25, 2.294, 25.759], [9.475, 7.605, 21.654], [9.567, 0.486, 21.637], [1.065, 0.085, 16.282], [2.251, 9.294, 25.758], [3.286, 9.383, 21.847], [3.395, 7.544, 25.335], [7.172, 0.543, 23.932], [4.642, 4.051, 23.748], [1.922, 0.544, 23.945], [1.707, 2.135, 18.193], [0.81, 2.293, 24.227], [0.57, 0.576, 20.299], [7.2, 5.659, 20.25], [3.319, 5.837, 21.844], [9.942, 9.29, 25.698], [8.646, 7.54, 25.325], [9.724, 4.037, 21.626], [7.499, 2.291, 25.747], [4.578, 0.49, 21.582], [4.493, 7.572, 21.613], [0.809, 9.293, 24.227], [1.811, 5.757, 20.328], [7.172, 4.044, 23.933], [2.058, 4.535, 16.762], [0.522, 3.947, 20.062], [3.109, 7.588, 20.018], [7.169, 7.541, 23.94], [3.395, 4.043, 25.334], [9.941, 5.791, 25.695], [8.645, 4.041, 25.323], [0.558, 5.695, 22.01], [8.28, 3.847, 20.109], [4.692, 5.794, 25.71], [5.909, 3.931, 20.222], [2.249, 5.794, 25.754], [4.392, 4.091, 21.595], [0.533, 7.701, 20.376], [8.477, 5.776, 21.817], [4.694, 9.296, 25.704], [6.055, 5.791, 24.231], [5.094, 2.558, 16.336], [9.846, 0.302, 16.551], [6.779, 5.512, 15.435], [3.834, 1.237, 16.488], [4.319, 9.326, 13.565], [9.294, 9.423, 17.456], [1.487, 5.529, 14.397], [4.195, 9.349, 18.022], [8.923, 0.53, 14.969], [7.437, 5.278, 17.982], [8.709, 7.083, 19.638], [8.303, 1.156, 19.945], [2.955, 9.862, 12.725], [1.375, 9.198, 18.455], [1.647, 7.486, 16.077], [3.846, 8.952, 15.15], [9.353, 5.069, 14.759], [9.697, 4.281, 17.244], [0.715, 3.284, 17.112], [4.78, 7.677, 18.211], [7.128, 2.309, 20.613], [5.864, 2.256, 22.151], [5.072, 3.612, 14.735], [8.403, 2.285, 22.077], [3.703, 6.477, 17.419], [2.539, 6.078, 15.843], [0.723, 2.674, 15.552], [8.535, 9.304, 21.541], [8.331, 5.423, 16.488], [4.812, 3.684, 17.56], [9.714, 1.726, 17.541], [5.798, 1.18, 20.016]]}, "structure_after_r2SCAN": {"cell_angstrom": [10.5, 10.5, 31.0], "elements": "Si Si O O Si O Si O Si Si O O O O O O Si O O Si O O Si O O O O O Si O O O O Si O O Si Si O O Si O Si Si O O Si Si O O O O O O Si O O O O O O O Si O O Si O Si Si O O Si O O O Hf Hf O Hf Hf O Hf Hf O O O O O O Hf O O O O O O O O O Hf Hf O O O Hf Hf O O O Hf O O O O Hf O Hf O O Hf Hf O Hf Hf Hf Hf O O O O O Hf O Hf O O O O O Hf O O O Hf Mo Mo O O Mo O O O O O O O O O O O O O Mo Mo Mo O O O O Mo O O Mo O O O", "tags": "10101111000111100010000110110000000110011110001110101001110001100001000111221222111212212211122122212112111212222121112212112121112222112121112211111111111111111111111111111111", "positions_angstrom": [[0.071, 5.433, 13.739], [3.743, 7.962, 6.281], [9.584, 9.516, 12.961], [6.683, 7.696, 8.176], [9.295, 8.029, 12.343], [1.322, 7.896, 9.586], [6.418, 0.986, 12.223], [2.725, 5.636, 9.34], [7.82, 4.75, 7.334], [2.595, 2.684, 7.61], [5.491, 1.182, 6.447], [3.352, 4.265, 19.808], [5.889, 5.664, 13.0], [5.949, 0.168, 13.561], [6.044, 0.026, 10.92], [7.615, 5.301, 8.852], [2.109, 6.927, 8.59], [10.08, 1.79, 8.447], [6.228, 6.712, 10.608], [6.416, 6.373, 9.06], [4.412, 10.348, 8.409], [3.906, 3.559, 7.93], [4.159, 0.345, 6.873], [8.035, 1.154, 12.405], [5.118, 8.068, 12.539], [9.396, 4.462, 7.171], [5.46, 2.319, 12.174], [3.952, 1.363, 10.401], [6.806, 7.455, 6.564], [1.114, 6.364, 7.458], [6.284, 1.548, 8.944], [2.072, 2.208, 9.047], [2.573, 7.153, 5.429], [4.028, 4.717, 9.051], [5.128, 5.672, 8.398], [0.367, 2.322, 10.838], [10.439, 8.741, 9.528], [6.64, 1.864, 7.378], [7.368, 5.939, 6.309], [0.479, 4.207, 12.728], [0.959, 2.711, 12.293], [10.249, 6.844, 12.939], [9.341, 0.599, 13.248], [9.496, 8.738, 6.636], [3.752, 9.564, 5.981], [1.523, 3.654, 6.937], [4.04, 2.65, 11.379], [0.692, 1.447, 9.538], [4.315, 3.995, 10.492], [0.493, 5.216, 5.241], [7.74, 7.605, 12.595], [6.892, 3.44, 7.101], [9.334, 7.096, 16.457], [9.544, 8.254, 8.197], [1.056, 6.641, 5.866], [9.517, 8.235, 10.75], [0.462, 10.309, 9.695], [2.625, 2.707, 12.226], [3.296, 7.754, 7.845], [2.926, 1.389, 6.72], [8.011, 1.134, 6.981], [0.181, 1.519, 13.128], [5.491, 5.31, 14.538], [10.473, 7.84, 5.684], [5.292, 7.533, 5.948], [9.605, 1.288, 6.953], [10.063, 10.273, 6.571], [5.163, 0.62, 9.65], [0.107, 3.94, 6.233], [7.954, 8.522, 6.094], [10.096, 2.412, 5.844], [6.297, 6.996, 12.185], [3.354, 0.715, 19.523], [0.862, 9.429, 21.865], [2.295, 4.235, 23.649], [9.015, 0.734, 25.031], [2.861, 0.367, 17.549], [5.013, 7.74, 23.455], [3.768, 0.736, 25.04], [6.429, 2.486, 23.93], [6.869, 1.793, 16.335], [2.126, 9.499, 20.261], [2.162, 2.504, 20.143], [10.266, 4.238, 23.445], [3.713, 2.413, 21.483], [10.264, 0.737, 23.448], [5.064, 2.489, 25.407], [6.086, 9.494, 21.755], [5.014, 0.74, 23.453], [1.182, 5.986, 23.93], [1.514, 6.495, 17.806], [4.047, 6.004, 14.92], [0.914, 2.621, 21.783], [10.263, 7.737, 23.446], [2.294, 7.738, 23.65], [6.036, 7.414, 19.548], [10.312, 2.489, 25.405], [7.872, 9.487, 25.454], [7.871, 5.982, 25.46], [10.585, 7.913, 18.087], [6.429, 9.486, 23.932], [6.201, 6.075, 21.711], [6.504, 8.064, 16.96], [2.621, 2.486, 25.466], [9.902, 7.766, 21.349], [9.885, 0.653, 21.357], [1.156, 0.315, 16.092], [2.622, 9.487, 25.465], [3.636, 9.578, 21.557], [3.766, 7.736, 25.042], [7.544, 0.736, 23.639], [5.014, 4.244, 23.455], [2.294, 0.736, 23.652], [1.905, 2.19, 17.988], [1.181, 2.486, 23.934], [0.898, 0.734, 20.08], [7.532, 5.846, 20.007], [3.66, 6.028, 21.551], [10.313, 9.482, 25.405], [9.018, 7.733, 25.032], [10.094, 4.226, 21.316], [7.87, 2.484, 25.454], [4.926, 0.685, 21.279], [4.864, 7.798, 21.347], [1.18, 9.485, 23.934], [2.236, 5.966, 20.062], [7.544, 4.236, 23.64], [2.284, 4.554, 16.817], [0.87, 4.192, 19.674], [3.448, 7.77, 19.759], [7.54, 7.734, 23.647], [3.766, 4.236, 25.041], [10.313, 5.984, 25.402], [9.017, 4.234, 25.03], [0.947, 5.889, 21.701], [8.633, 4.026, 19.829], [5.064, 5.987, 25.417], [6.258, 4.148, 19.984], [2.621, 5.987, 25.461], [4.742, 4.267, 21.322], [0.903, 7.789, 19.979], [8.857, 5.959, 21.544], [5.066, 9.489, 25.411], [6.427, 5.984, 23.938], [5.321, 2.481, 16.154], [9.962, 0.516, 16.404], [6.808, 5.755, 15.403], [3.993, 1.208, 16.057], [4.548, 9.435, 13.666], [9.494, 9.606, 17.347], [1.325, 5.696, 14.754], [4.51, 9.608, 17.912], [8.983, 0.653, 14.846], [7.619, 5.487, 17.842], [9.088, 7.24, 19.331], [8.637, 1.297, 19.703], [3.108, 10.099, 13.087], [1.649, 9.388, 18.176], [1.982, 8.028, 15.746], [4.352, 8.945, 15.274], [9.246, 5.037, 14.593], [9.909, 4.535, 17.056], [0.922, 3.477, 16.988], [5.168, 7.969, 17.978], [7.485, 2.493, 20.335], [6.248, 2.43, 21.861], [5.299, 3.708, 14.705], [8.774, 2.481, 21.805], [4.069, 6.709, 17.285], [2.515, 6.429, 16.06], [0.838, 2.901, 15.415], [8.914, 9.442, 21.229], [8.466, 5.599, 16.317], [5.045, 3.388, 17.554], [9.841, 1.926, 17.396], [6.118, 1.423, 19.717]]}, "run_times": ["melt and quench of 2 cells with the learned potential PET-MAD, 64 runs (176 atoms): 2,245 to 7,920 s each on 4 vCPUs (AMD EPYC, Intel Xeon).", "r²SCAN relaxation, 128 runs (176 atoms): 134 to 1,519 s each on 16 vCPUs (AMD EPYC, Intel Xeon).", "HSE06 single point, 4 runs (176 atoms): 613 to 1,022 s each on 16 vCPUs (AMD EPYC, Intel Xeon)."]}